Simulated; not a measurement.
{"formula": "Cs4NpO5", "space_group": "I4/m", "property": "refractive index and optical absorption", "method": {"name": "r²SCAN+rVV10 by independent particles, moved to HSE06's gap, without excitons, local fields, phonons or spin–orbit coupling", "program": "dft", "known_error": "We have no test on magnets, and in our tests on 54 other crystals with direct gaps over 1.2 eV, it missed the refractive index measured below the gap by 3% on average."}, "notes": ["Spin–orbit coupling, which is left out, splits a partly filled f shell, and may change the gap and this spectrum markedly.", "The onsets share the error of HSE06's gap. We have no test on such magnets, and in our tests on four magnetic dioxides of actinides HSE06 missed the measured gap by 0.3 eV on average.", "The remaining notes are on the crystal's structure and ground state.", "A partly filled 5f shell has several states in r²SCAN, and a calculation can end in one that is up to 0.1 eV per atom above the lowest, with another gap and another ranking of the magnetic orders.", "The ground state's moments on neptunium are the spins alone, without the orbital moments that spin–orbit coupling brings. The real moments on neptunium, and their order, may be quite different, or they may vanish.", "r²SCAN puts the filled 5f levels of neptunium too high and the empty ones too low, so the real gap may be much wider than r²SCAN's, as it was by 1.5 to 2 eV in our tests of three dioxides.", "With spin–orbit coupling a gap in r²SCAN+rVV10 is usually too narrow, so it needn't be nearer the real one than the gap without.", "r²SCAN+rVV10 can choose the wrong magnetic order, or give one to a crystal that really has none."], "caution": "Some of these results are doubtful; see the notes after them.", "values": {"refractive_index_at_long_wavelengths": 1.82, "electronic_permittivity": 3.3, "refractive_index_at_589_nm": 1.85, "refractive_index_at_589_nm_by_polarisation": {"across c": 1.87, "along c": 1.82}, "birefringence_at_long_wavelengths": 0.047, "birefringence_at_589_nm": 0.047, "abbe_number": 33, "onset_of_direct_absorption_at_1_per_μm_eV": 4.68, "onset_above_band_gap_eV": 1.21, "onset_of_direct_absorption_at_10_per_μm_eV": 5.05, "direct_absorption_at_589_nm_per_μm": 0, "efficiency_of_an_ideal_solar_cell_0.5_μm_thick_by_direct_absorption_percent": 0.0}, "structure": {"cell": {"a": 10.504, "c": 4.438}, "sites": [["Cs", "8h", 0.2289, 0.4181, 0], ["Np", "2a", 0, 0, 0], ["O", "2b", 0, 0, 0.5], ["O", "8h", 0.0921, 0.1684, 0]], "relaxed_in": "r²SCAN+rVV10", "starting_structure": "a guess, made by putting other elements into another crystal's structure, and relaxing or resizing it with learned potentials"}, "ground_state": {"method": "r²SCAN+rVV10", "program": "dft", "energy_above_hull_meV_per_atom": 0, "magnetic_order": "antiferromagnetic"}, "notes_on_the_results": {"notes": ["Every transition is moved up by 1.91 eV, which makes the least direct gap 3.73 eV, as in HSE06. The band gap in HSE06 is 3.47 eV, and without phonons nothing is absorbed between the two.", "The transition across r²SCAN+rVV10's least direct gap is forbidden or nearly so: its Kane energy 2|p|²/m is under 0.01 eV. No transition at that point up to 3.0 eV higher has a mean Kane energy of 1 eV.", "Direct absorption that is under 1 per μm, but can still matter in a thick piece, begins at the least direct gap of 3.73 eV.", "Some polarisation reaches 1 per μm at 4.05 eV, but from 4.10 to 4.66 eV none does, and only at 4.75 eV do they all. By axis, it is first reached at 4.67 eV across c and 4.05 eV along c. In between, the strongest absorption falls back to 0.25 per μm, at 4.61 eV.", "Up to 11 eV, the mean ε₂, smoothed by 0.1 eV, has 5 peaks, of which the lowest in energy and the most prominent are 2.1 at 5.5 eV, 2.4 at 6.7 eV, 3.9 at 7.7 eV and 3.9 at 8.7 eV.", "The shift exceeds the gap that it corrects, so the strength of the absorption near the edge is uncertain. Where that absorption is strong, the index is uncertain too, even at long wavelengths. In a magnet one shift for all transitions is crude, and those within an ion's own shell, which colour many such crystals, are missing. With Np, spin–orbit coupling could lower the edge by anything from almost nothing to about 1.2 eV, and no value from this spectrum is corrected for that. If p, d or f levels of Np form a band edge, spin–orbit coupling mixes them, which can brighten a weak or forbidden transition, though not one that parity forbids, and can shrink the spread between polarisations. r²SCAN+rVV10 misplaces the f levels of Np, so the transitions from or to them are unreliable.", "A weaker band lies below the main absorption, and the onset at 1 per μm may be either's.", "The remaining notes are on the crystal's structure and ground state.", "Only estimates put some other structures of this formula higher, so one may still be lower. They rest partly on a stored DFT result in the DFT code's r²SCAN, shifted by a fit to the scale of the DFT code's r²SCAN+rVV10, and partly on a structure that a learned potential relaxed, and DFT didn't."]}, "run_times": {"this_property": ["HSE06 single point with band energies, 2 runs (20 atoms, 18 k-points, bands at 7 k-points, spin-polarised): 14 to 40 min each on 16 vCPUs (Intel Xeon).", "PBEsol+U single point, 2 runs (20 atoms, 8 k-points, spin-polarised): 22 to 23 s each on 4 vCPUs (Intel Xeon).", "PBEsol+U search for the lowest filling of the orbitals (20 atoms, 8 k-points, spin-polarised, light settings): 33 s on 4 vCPUs (Intel Xeon).", "r²SCAN+rVV10 single point with independent-particle optics, 2 runs (20 atoms, 96 k-points, spin-polarised): 2.0 min (1 k-point for the optics, 59 empty bands) and 33 min (114 empty bands, k·p interpolation between the k-points) on 16 vCPUs (Intel Xeon).", "Together these used 24 vCPU-hours."]}}